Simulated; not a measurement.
{"formula": "AcWO4", "space_group": "C2/c", "property": "Bader charges", "method": {"name": "r²SCAN+U (U = 3 eV on W), with Bader's analysis of the density", "program": "our DFT code", "known_error": "In our tests on over 100 crystals, our DFT code's and VASP's mean charges of an element differed by 0.01 e in the median, and by about 0.3 e at most, in perchlorates, where our DFT code's match a calculation with all the electrons."}, "notes": ["Sites are numbered by element in the order of the structure's list, and are given only where an element's atoms differ by 0.05 e or more.", "A Bader charge is not an oxidation state: in a salt it's usually smaller, and in an alloy it also counts how the atoms share the space.", "Our own script averages the atoms' charges, and gives any maximum of the density on a bond between two like atoms of a non-metal or metalloid to those atoms.", "The values leave out spin–orbit coupling.", "The remaining notes are on the crystal's structure and ground state.", "The gap in r²SCAN+U may be too narrow, but a U on Mo or W can also open a gap in a crystal that is really a metal.", "The magnetic orders were compared without spin–orbit coupling, which is strong on W, and can change which is lowest.", "r²SCAN+U can choose the wrong magnetic order, or give one to a crystal that really has none.", "A U can give moments to a compound with one d electron that really has none, as it does the metal SrVO₃, and VO₂, whose ions really pair."], "caution": "The crystal's structure or ground state is in some doubt; see the notes after the results.", "values": {"mean_charges_e": {"Ac": 2.36, "W": 2.79, "O": -1.29}, "charges_of_unlike_sites_e": {"O1": -1.26, "O2": -1.31}, "mean_basin_volumes_Å3": {"Ac": 21.0, "W": 10.8, "O": 14.0}}, "structure": {"cell": {"a": 7.26, "b": 11.851, "c": 5.191, "beta": 128.17}, "sites": [["Ac", "4e", 0, 0.1345, 0.25], ["W", "4e", 0, 0.591, 0.25], ["O", "8f", 0.1267, 0.3008, 0.6385], ["O", "8f", 0.2161, 0.4687, 0.1916]], "relaxed_in": "r²SCAN+U (U = 3 eV on W)", "starting_structure": "a calculated one from the Alexandria database"}, "ground_state": {"method": "r²SCAN+U", "program": "our DFT code", "energy_above_hull_meV_per_atom": 77, "magnetic_order": "antiferromagnetic", "kind_of_order_is_decided_in_this_method": false}, "notes_on_the_results": {"notes": ["The remaining notes are on the crystal's structure and ground state.", "The lowest calculated mixture of competing phases rests on the fitted energy of W, with which that metal's compounds are usually off by 0.1 eV for each of its atoms, and seldom by over 0.3. Alloys and other metal-rich compounds of W are left out in r²SCAN+U, and one of them might lower the mixture.", "The magnetic order is undecided, since the lowest states are too close to rank with confidence.", "The gap depends on the order: in r²SCAN+U and on the same k-points, another state, with a net moment of 1.0 μB per formula unit, has a gap that is 0.33 eV narrower.", "A U works against bonds between atoms of Mo or W, and favours moments in their place. In this crystal, atoms of Mo or W have moments, and their polyhedra share edges or faces. Not all such neighbours really bond. But if these do, their moments, their couplings and the gap may be false, and a form with shorter bonds may be more stable. An oxide may also seem much more stable than it is: of 36 with such moments, the U lowered the energy above the hull in 28, and by over 100 meV per atom in 11."]}, "run_times": {"this_property": ["Our DFT code, r²SCAN+U single point with Bader charges (12 atoms, 224 k-points, spin-polarised): 68 s on 16 vCPUs (Intel Xeon)."]}}